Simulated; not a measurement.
{"formula": "V6O7F5", "space_group": "P1", "property": "orbital make-up of the electronic states", "method": {"name": "r²SCAN+U (U = 1 eV on V), with Löwdin's projections of the states", "program": "our DFT code", "known_error": "In our tests on eleven compounds of Cr to Ni, VASP's U, which acts on other orbitals than our DFT code's, gave the d states 1 to 9 points more of the valence edge, in one made the lowest empty state another band's, and moved the d states' centre up by up to 0.4 eV and the anion's p down by up to 0.6 in the five where those were compared, while another choice of orbitals often changes a share by 10 to 60% of itself."}, "notes": ["Our DFT code projects the states on free atoms' orbitals, made orthogonal by Löwdin's method, and our own script averages over energy, so counts and shares are approximate.", "A shell's centre is the mean energy of the middle 80% of its filled states, over all its element's atoms, and its marks are the means around their 10% and 90% points. Its count includes its share of the bonds, so a formally empty shell has one too.", "What a shell has below the lowest energy that is counted, as in the 2s bands of N, O and F, is left out, so its count can be short.", "Energies are from the valence-band top, and states are counted down to −12 eV. A shell may have gaps between its marks, so its centre is a mean and needn't be a level. Weight in a distant band can pull a mark far out, and the centre too.", "The U lowers the filled states of the shell that it acts on and raises the empty ones, so these figures depend on its size.", "The shares of the highest filled and the lowest empty state are means over any states that are degenerate with them. Those within 0.3 eV can differ, since a flatter band nearby can outweigh that state.", "The rest of the states lies in shells that aren't named, such as most elements' outer s, or in no orbital, as between the atoms. Most metals' empty p shells aren't projected on, so their neighbours' counts and shares take in part of that weight.", "The remaining notes are on the crystal's structure and ground state.", "In our tests on oxides, the gap in r²SCAN with a U missed measured ones by 0.5 eV on average, and was about as often too wide as too narrow.", "r²SCAN+U can choose the wrong magnetic order, or give one to a crystal that really has none."], "caution": "The crystal's structure or ground state is in some doubt; see the notes after the results.", "structure": {"cell": {"a": 5.525, "b": 5.508, "c": 7.218, "alpha": 72.37, "beta": 72.81, "gamma": 71.57}, "sites": [["V", "1a", 0, 0, 0], ["V", "1a", 0.0029, 0.0798, 0.5188], ["V", "1a", 0.3095, 0.3745, 0.1776], ["V", "1a", 0.3567, 0.3624, 0.6732], ["V", "1a", 0.6478, 0.7221, 0.8362], ["V", "1a", 0.6512, 0.719, 0.3437], ["O", "1a", 0.1003, 0.1454, 0.708], ["O", "1a", 0.2998, 0.7277, 0.0131], ["O", "1a", 0.3498, 0.0231, 0.3415], ["O", "1a", 0.5587, 0.6054, 0.6383], ["O", "1a", 0.6434, 0.0702, 0.6662], ["O", "1a", 0.7613, 0.8008, 0.0446], ["O", "1a", 0.9525, 0.4071, 0.3474], ["F", "1a", 0.0346, 0.6793, 0.6662], ["F", "1a", 0.2209, 0.2677, 0.9744], ["F", "1a", 0.423, 0.4776, 0.3731], ["F", "1a", 0.698, 0.3336, 0.01], ["F", "1a", 0.8995, 0.9414, 0.3108]], "relaxed_in": "r²SCAN+U (U = 1 eV on V)", "starting_structure": "a calculated one from the Alexandria database"}, "values": {"filled_shells": {"V 3d": {"electrons_per_atom": 3.0, "centre_eV": -2.7, "lower_mark_eV": -6.8, "upper_mark_eV": -0.4}, "O 2p": {"electrons_per_atom": 4.9, "centre_eV": -4.26, "lower_mark_eV": -6.1, "upper_mark_eV": -2.6}, "F 2p": {"electrons_per_atom": 5.6, "centre_eV": -6.74, "lower_mark_eV": -7.9, "upper_mark_eV": -4.8}}, "shares_within_0.3_eV_of_the_valence_band_top_percent": {"V 3d": 78, "O 2p": 17, "F 2p": 3, "the rest": 2}, "shares_within_0.3_eV_of_the_conduction_band_bottom_percent": {"V 3d": 84, "O 2p": 13, "F 2p": 2, "the rest": 2}, "shares_of_the_highest_filled_state_percent": {"V 3d": 73, "O 2p": 22, "F 2p": 3, "the rest": 2}, "shares_of_the_lowest_empty_state_percent": {"V 3d": 86, "O 2p": 11, "F 2p": 1, "the rest": 2}, "other_spins_edge_below_the_valence_band_top_eV": 2.21, "other_spins_edge_above_the_conduction_band_bottom_eV": 1.33, "top_and_bottom_have_opposite_spins": false}, "ground_state": {"method": "r²SCAN+U", "program": "our DFT code", "energy_above_hull_meV_per_atom": 24, "magnetic_order": "ferromagnetic"}, "notes_on_the_results": {"notes": ["The remaining notes are on the crystal's structure and ground state.", "The electrons with a U may settle in several states, and this is the lowest that a search found in this cell."]}, "run_times": {"this_property": ["Our DFT code, r²SCAN+U single point with density of states (18 atoms, 180 k-points, 1,089-point k-mesh for the density of states, spin-polarised): 3.0 min on 16 vCPUs (AMD EPYC)."]}}